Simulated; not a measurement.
{"formula": "CsNaHgS2", "space_group": "Cmme", "property": "band gap", "method": {"name": "HSE06, without phonons or spin–orbit coupling, but for the values that name the coupling", "program": "dft", "known_error": "In our tests on 150 semiconductors to which it gave 1 to 4 eV, HSE06 missed the measured gap by 0.3 eV on average, and was up to about 1 eV too narrow in ionic ones."}, "notes": ["The change that spin–orbit coupling makes to the gap is from HSE06 made self-consistent with it.", "Coordinates of k are in the reciprocal axes of the conventional cell."], "structure": {"cell": {"a": 6.49, "b": 14.624, "c": 6.222}, "sites": [["Cs", "4g", 0, 0.25, 0.2603], ["Na", "4a", 0.25, 0, 0], ["Hg", "4d", 0, 0, 0.5], ["S", "8m", 0, 0.1145, 0.76]], "relaxed_in": "r²SCAN+rVV10", "starting_structure": "a calculated one from the Alexandria database"}, "values": {"band_gap_eV": 3.47, "gap_type": "indirect", "valence_top_at": "zone-boundary point k = (0, 0, 0.5)", "conduction_bottom_at": "Γ", "least_direct_gap_eV": 3.6, "least_direct_gap_at": "Γ", "band_gap_with_spin_orbit_eV": 3.48, "least_direct_gap_with_spin_orbit_eV": 3.6}, "ground_state": {"method": "r²SCAN+rVV10", "program": "dft", "energy_above_hull_meV_per_atom": 0, "band_gap_eV": 2.81, "band_gap_with_spin_orbit_eV": 2.81, "magnetic_order": "none"}, "run_times": {"this_property": ["HSE06 single point with band energies, 2 runs (10 atoms): 11 s (3×3×3 k-mesh, bands at 1 k-point) and 21 s (36 k-points, bands at 4 k-points) on 16 vCPUs (Intel Xeon).", "HSE06+SOC single point with band energies (10 atoms, 3×3×3 k-mesh, bands at 1 k-point): 97 s on 16 vCPUs (Intel Xeon).", "Together these used 34 vCPU-minutes."]}}